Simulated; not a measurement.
{"series": "Ta on Al's site in AlP, at each charge, as a scatterer of heat", "what_changes": "the charge", "about": "These values are gathered from the members' own records, and the series may have further members that aren't given here. A pair of members is compared in the methods that have both. The methods disagree on it if two put it in opposite orders, each by more than any stated margin, and it's otherwise too close to tell if one is within that margin. Signs are counted likewise. A percentage is null where the mean size is within the margin. Agreement between methods doesn't show that they're right.", "quantities": [{"quantity": "the thermal resistivity that 1e20 defects per cm³ add at 300 K, in m K/kW", "methods_and_checks": ["Each value is from VASP's force constants in that method, our T-matrix for one defect, and phono3py's Boltzmann equation, with our own sum over the three lowest branches. HSE06 and PBEsol take part of their force constants from r²SCAN, so the three aren't independent. Scattering by free carriers is left out, and for dopants that give them the measured added resistivity is typically four times r²SCAN's. For other impurities r²SCAN's is typically off by a factor of 1.6, either way. Both missed our pass mark of 1.5. Defects nearly always lower the conductivity, so the tally of signs says little here."], "members": [{"member": "a charge of +2", "r²SCAN": 20.2, "HSE06": 20.5, "PBEsol": 22.9}, {"member": "a charge of 0", "r²SCAN": 15.5, "HSE06": 15.4, "PBEsol": 17.9}], "agreement": {"all methods": {"on_each_member's_sign": {"agree": 2, "disagree": 0}, "on_each_pair's_order": {"agree": 1, "disagree": 0}}, "HSE06 against r²SCAN": {"on_each_member's_sign": {"agree": 2, "disagree": 0}, "on_each_pair's_order": {"agree": 1, "disagree": 0}, "mean_difference": 0.1, "mean_absolute_difference_as_percent_of_the_mean_size": 1.1, "mean_absolute_difference_in_changes_between_members_as_percent_of_their_mean_size": 8.5}, "PBEsol against r²SCAN": {"on_each_member's_sign": {"agree": 2, "disagree": 0}, "on_each_pair's_order": {"agree": 1, "disagree": 0}, "mean_difference": 2.55, "mean_absolute_difference_as_percent_of_the_mean_size": 14.3, "mean_absolute_difference_in_changes_between_members_as_percent_of_their_mean_size": 6.4}}}, {"quantity": "the fall in the conductivity, as a mean over directions, at 300 K with 1e20 defects per cm³, in per cent", "methods_and_checks": ["Each value is from VASP's force constants in that method, our T-matrix for one defect, and phono3py's Boltzmann equation, with our own sum over the three lowest branches. HSE06 and PBEsol take part of their force constants from r²SCAN, so the three aren't independent. Scattering by free carriers is left out, and for dopants that give them the measured added resistivity is typically four times r²SCAN's. For other impurities r²SCAN's is typically off by a factor of 1.6, either way. Both missed our pass mark of 1.5. Defects nearly always lower the conductivity, so the tally of signs says little here."], "members": [{"member": "a charge of +2", "r²SCAN": 68.4, "HSE06": 68.7, "PBEsol": 65.9}, {"member": "a charge of 0", "r²SCAN": 62.5, "HSE06": 62.2, "PBEsol": 60.1}], "agreement": {"margin": 1.0, "all methods": {"on_each_member's_sign": {"agree": 2, "disagree": 0}, "on_each_pair's_order": {"agree": 1, "disagree": 0}}, "HSE06 against r²SCAN": {"on_each_member's_sign": {"agree": 2, "disagree": 0}, "on_each_pair's_order": {"agree": 1, "disagree": 0}, "mean_difference": 0.0, "mean_absolute_difference_as_percent_of_the_mean_size": 0.5, "mean_absolute_difference_in_changes_between_members_as_percent_of_their_mean_size": 10.2}, "PBEsol against r²SCAN": {"on_each_member's_sign": {"agree": 2, "disagree": 0}, "on_each_pair's_order": {"agree": 1, "disagree": 0}, "mean_difference": -2.45, "mean_absolute_difference_as_percent_of_the_mean_size": 3.7, "mean_absolute_difference_in_changes_between_members_as_percent_of_their_mean_size": 1.7}}}, {"quantity": "the guest's mean stiffness against being moved alone, as a change in per cent from that of the atom that it replaces", "methods_and_checks": ["Each value is from VASP's force constants in that method, our T-matrix for one defect, and phono3py's Boltzmann equation, with our own sum over the three lowest branches. HSE06 and PBEsol take part of their force constants from r²SCAN, so the three aren't independent. Scattering by free carriers is left out, and for dopants that give them the measured added resistivity is typically four times r²SCAN's. For other impurities r²SCAN's is typically off by a factor of 1.6, either way. Both missed our pass mark of 1.5."], "members": [{"member": "a charge of +2", "r²SCAN": 72.0, "HSE06": 73.0, "PBEsol": 76.0}, {"member": "a charge of 0", "r²SCAN": 44.0, "HSE06": 43.0, "PBEsol": 52.0}], "agreement": {"margin": 2.0, "all methods": {"on_each_member's_sign": {"agree": 2, "disagree": 0}, "on_each_pair's_order": {"agree": 1, "disagree": 0}}, "HSE06 against r²SCAN": {"on_each_member's_sign": {"agree": 2, "disagree": 0}, "on_each_pair's_order": {"agree": 1, "disagree": 0}, "mean_difference": 0.0, "mean_absolute_difference_as_percent_of_the_mean_size": 1.7, "mean_absolute_difference_in_changes_between_members_as_percent_of_their_mean_size": 7.1}, "PBEsol against r²SCAN": {"on_each_member's_sign": {"agree": 2, "disagree": 0}, "on_each_pair's_order": {"agree": 1, "disagree": 0}, "mean_difference": 6.0, "mean_absolute_difference_as_percent_of_the_mean_size": 10.3, "mean_absolute_difference_in_changes_between_members_as_percent_of_their_mean_size": 14.3}}}]}